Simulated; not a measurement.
{"material": "amorphous SiO₂/largely crystalline HfO₂ with an oxide layer of 75% Tl and 25% Al", "family": "dipole layers between amorphous silica and largely crystalline hafnia", "design": {"dopant": "Al", "codopant": "Tl", "share": 75}, "added_cations_1e14_per_cm2": {"Al": 1.81, "Tl": 5.44}, "method": "Learned potentials made this structure. NEP89 quenched the two films, and PET-MAD relaxed them, and then, with every mass set to 25 u, melted the middle of the stack at 5000 K, held it at 3200 K for 4.5 ps, cooled it to 1400 K in 9 ps and then to 100 K, and relaxed it. r²SCAN at 500 eV (PAW, Γ point, dipole correction) then relaxed it for up to 12 steps, towards 0.12 eV/Å. Atoms tagged 0 stayed where the potentials put them, and those tagged 2 moved as one body. The undoped stacks' and crystalline oxides' values were calculated beforehand in the DFT code, with the same PAW files. A threshold shift is the vacuum step of a blank, which is the same stack with a layer of HfO₂, less this stack's.", "check_against_measurements": "This method missed its check: for six elements, differences between mean shifts were 0.32 V off, where 0.25 was allowed and predicting no change gives 0.44. That supports a large change's direction, and not its size. The other quantities are unchecked. Measured with Al alone, in other stacks: +40 mV for each 10¹⁴/cm² (Suarez-Segovia et al., IEEE Electron Device Letters), and +0.12 V for 0.56 nm of its oxide (Zheng et al., IEEE Transactions on Electron Devices, 2022). No measured shift was compared for Tl.", "limits": "There is no silicon channel, gate metal or fixed charge, and the layer was put at the interface by hand. The potentials have no explicit long-range electrostatics. PET-MAD's energies favour large dipoles more than r²SCAN's do, so it probably exaggerates differences between layers. The slab's free faces can set its gap. The melt's height is fixed by an assumed volume for each oxide, which the added thickness mostly repeats.", "note": "This is one small glass. Its step scatters from glass to glass by 0.6 to 1.2 V, depending on the layer, so only the mean of many is a prediction. A state's shares are as the DFT code divides it among the atoms, and another division would give other shares.", "zero_of_the_shifts": "The blank only adds HfO₂ to HfO₂, which should shift nothing, yet its vacuum step lies 0.26 ± 0.05 V from that of the stack with no layer, for an unknown cause. So the zero of these shifts is unsure by about that much, and those from the blank were mostly more negative than the measured ones.", "threshold_shift_of_all_cells_V": {"mean": -1.077, "standard_error": 0.091, "cells": 123, "mean_from_the_stack_with_no_layer": -0.815}, "r2SCAN": {"vacuum_step_hafnia_less_silica_eV": -0.645, "slab_gap_eV": 3.667, "highest_filled_state_shares": {"O": 0.58, "Si": 0.01, "Hf": 0.03, "Al": 0.0, "Tl": 0.38}, "lowest_empty_state_shares": {"O": 0.35, "Si": 0.03, "Hf": 0.04, "Al": 0.01, "Tl": 0.56}, "threshold_shift_V": -0.5, "largest_force_left_eV_per_angstrom": 0.494, "dopants": {"Al": {"effective_coordination_number": 4.42, "oxygen_bond_angstrom": 1.81, "share_of_its_oxygens_on_Si": 0.33, "share_of_its_oxygens_on_Hf": 0.67}, "Tl": {"effective_coordination_number": 4.29, "oxygen_bond_angstrom": 2.758, "share_of_its_oxygens_on_Si": 0.61, "share_of_its_oxygens_on_Hf": 0.54}}, "Si_O_Si_bridges": 44, "oxygens_on_one_Si": 8, "O_O_bonds": 0}, "structure_from_the_learned_potentials": {"cell_angstrom": [10.5, 10.5, 29.0], "elements": "O O O O O O O O O Si O O Si Si O Si Si Si O O O O O O O Si O O O O O Si O O O O O O O O O O Si Si Si O Si O O O Si O O O Si Si O O Si Si Si O Si O Si Si O O Si O Si Si O Hf O O Hf Hf Hf O O Hf Hf O O O O Hf O O O O Hf Hf Hf Hf Hf O O O O Hf Hf O O O Hf O Hf O O O Hf Hf O O Hf O O Hf O Hf O O O Hf Hf O O O O O O Hf O O O O O O O O O O Al Al O Tl O O Tl O Tl Tl O O Tl Tl", "tags": "01101110110101000101001000100111001000011100110111111101000100000100111121112212122111121122111111222112222212221121222222121221111122122212111111111111111111", "positions_angstrom": [[2.528, 2.356, 7.777], [2.612, 7.973, 10.91], [9.263, 0.559, 10.473], [9.384, 2.866, 5.504], [2.579, 2.836, 12.004], [1.26, 4.537, 13.696], [9.068, 3.872, 14.167], [5.701, 1.542, 8.162], [4.623, 2.022, 10.616], [1.426, 7.89, 9.854], [9.777, 0.232, 5.774], [0.449, 6.772, 10.464], [1.121, 2.605, 8.551], [9.271, 2.375, 13.702], [4.651, 5.591, 5.234], [5.046, 5.304, 8.389], [5.757, 1.38, 6.55], [10.375, 0.13, 9.396], [10.267, 6.33, 7.59], [8.226, 1.942, 12.537], [6.161, 8.542, 7.892], [0.676, 4.146, 8.394], [3.854, 8.985, 12.797], [8.3, 8.687, 6.222], [2.06, 7.514, 8.375], [2.782, 2.344, 6.158], [2.863, 0.225, 11.209], [6.246, 7.569, 5.449], [6.214, 5.723, 7.357], [0.758, 9.364, 9.91], [0.952, 1.461, 9.722], [10.093, 5.51, 11.001], [2.756, 3.814, 5.47], [6.211, 10.37, 6.075], [7.187, 2.184, 10.168], [10.495, 1.789, 7.71], [9.468, 9.701, 8.228], [2.093, 6.323, 6.065], [4.251, 1.66, 5.936], [4.654, 9.217, 10.039], [0.519, 4.202, 11.223], [6.74, 7.946, 10.71], [6.706, 8.83, 6.395], [8.045, 3.649, 6.091], [3.547, 9.244, 11.262], [4.253, 1.237, 13.196], [3.29, 5.213, 6.053], [8.601, 8.264, 12.617], [0.264, 2.173, 13.016], [4.949, 6.638, 9.331], [3.575, 1.581, 11.772], [5.516, 4.022, 9.251], [7.071, 10.365, 11.495], [9.108, 1.353, 14.965], [1.117, 7.121, 7.104], [7.946, 1.171, 11.163], [1.428, 1.684, 5.51], [7.371, 4.934, 5.262], [9.78, 4.975, 8.356], [1.179, 3.457, 12.519], [6.162, 5.963, 5.752], [6.855, 2.518, 6.114], [9.676, 9.382, 6.658], [8.59, 4.231, 7.531], [10.389, 1.69, 6.078], [5.681, 8.115, 9.427], [3.717, 4.89, 7.583], [0.492, 8.458, 6.412], [7.158, 8.851, 12.066], [9.102, 5.174, 9.77], [5.725, 2.43, 9.524], [8.567, 6.742, 13.398], [3.603, 9.118, 23.766], [3.424, 4.315, 18.3], [3.682, 3.626, 16.53], [2.207, 8.137, 17.736], [1.854, 2.717, 23.335], [1.855, 7.966, 23.333], [0.108, 4.475, 18.193], [7.106, 6.677, 23.702], [9.175, 2.976, 18.522], [3.604, 5.302, 22.235], [5.355, 7.965, 23.334], [5.597, 8.247, 17.918], [8.772, 5.634, 18.076], [6.924, 2.691, 19.611], [5.472, 0.264, 18.114], [0.108, 0.052, 22.234], [0.073, 7.994, 19.39], [1.869, 5.618, 18.145], [0.102, 3.867, 23.759], [5.353, 9.432, 21.946], [1.996, 1.396, 19.537], [5.297, 1.458, 19.698], [5.405, 6.865, 19.556], [7.626, 1.36, 16.285], [7.259, 4.276, 18.406], [2.314, 0.401, 17.884], [0.105, 6.678, 23.702], [3.606, 1.427, 23.708], [1.855, 4.181, 21.944], [4.883, 10.077, 14.201], [3.733, 9.392, 17.843], [8.857, 9.436, 21.942], [1.857, 1.455, 21.754], [8.858, 6.707, 21.747], [8.854, 2.715, 23.328], [0.105, 9.119, 23.759], [8.717, 1.37, 19.593], [7.102, 3.866, 23.755], [5.351, 1.453, 21.748], [7.106, 1.426, 23.699], [8.964, 6.89, 19.696], [1.966, 7.103, 19.497], [5.354, 6.704, 21.75], [8.133, 0.169, 17.899], [5.353, 2.716, 23.329], [8.854, 4.184, 21.94], [8.86, 1.456, 21.746], [0.104, 5.301, 22.233], [1.857, 6.703, 21.75], [7.105, 0.05, 22.233], [0.082, 0.656, 19.972], [3.605, 3.868, 23.761], [7.366, 8.104, 19.544], [7.104, 5.301, 22.233], [3.605, 0.05, 22.239], [0.042, 5.454, 20.109], [0.237, 4.423, 16.283], [3.767, 8.111, 19.665], [3.656, 5.61, 20.066], [3.631, 0.249, 20.156], [1.857, 9.43, 21.942], [8.856, 7.968, 23.33], [6.994, 3.153, 16.739], [3.604, 6.676, 23.705], [0.105, 1.426, 23.705], [5.352, 4.182, 21.939], [4.004, 9.426, 15.825], [7.105, 9.117, 23.759], [6.223, 0.752, 15.176], [9.133, 5.789, 12.205], [6.282, 8.889, 13.405], [7.055, 0.156, 20.149], [10.344, 4.971, 14.702], [6.773, 9.543, 18.628], [7.118, 5.54, 20.127], [0.238, 9.173, 17.044], [3.822, 2.74, 19.487], [5.424, 5.278, 18.161], [1.904, 2.155, 15.8], [1.53, 3.089, 18.587], [5.255, 5.891, 12.284], [5.253, 3.468, 14.747], [7.085, 6.325, 13.771], [9.717, 6.636, 14.535], [0.423, 9.571, 13.263], [5.365, 6.833, 15.698]]}, "structure_after_r2SCAN": {"cell_angstrom": [10.5, 10.5, 29.0], "elements": "O O O O O O O O O Si O O Si Si O Si Si Si O O O O O O O Si O O O O O Si O O O O O O O O O O Si Si Si O Si O O O Si O O O Si Si O O Si Si Si O Si O Si Si O O Si O Si Si O Hf O O Hf Hf Hf O O Hf Hf O O O O Hf O O O O Hf Hf Hf Hf Hf O O O O Hf Hf O O O Hf O Hf O O O Hf Hf O O Hf O O Hf O Hf O O O Hf Hf O O O O O O Hf O O O O O O O O O O Al Al O Tl O O Tl O Tl Tl O O Tl Tl", "tags": "01101110110101000101001000100111001000011100110111111101000100000100111121112212122111121122111111222112222212221121222222121221111122122212111111111111111111", "positions_angstrom": [[2.528, 2.356, 7.777], [2.669, 8.005, 10.924], [9.293, 0.484, 10.498], [9.384, 2.866, 5.504], [2.722, 2.87, 11.74], [1.625, 4.591, 13.505], [9.488, 3.954, 14.147], [5.701, 1.542, 8.162], [4.842, 1.953, 10.656], [1.49, 7.912, 9.865], [9.777, 0.232, 5.774], [0.526, 6.769, 10.444], [1.121, 2.605, 8.551], [9.551, 2.434, 13.68], [4.651, 5.591, 5.234], [5.046, 5.304, 8.389], [5.757, 1.38, 6.55], [10.394, 0.118, 9.399], [10.267, 6.33, 7.59], [8.481, 2.162, 12.457], [6.161, 8.542, 7.892], [0.676, 4.146, 8.394], [3.806, 9.103, 12.89], [8.3, 8.687, 6.222], [2.06, 7.514, 8.375], [2.782, 2.344, 6.158], [2.973, 0.245, 11.145], [6.246, 7.569, 5.449], [6.214, 5.723, 7.357], [0.812, 9.372, 9.877], [0.949, 1.464, 9.72], [10.164, 5.526, 10.982], [2.756, 3.814, 5.47], [6.211, 10.37, 6.075], [7.326, 2.202, 10.123], [10.495, 1.789, 7.71], [9.468, 9.701, 8.228], [2.093, 6.323, 6.065], [4.251, 1.66, 5.936], [4.792, 9.164, 10.164], [0.54, 4.191, 11.192], [7.017, 8.062, 10.586], [6.706, 8.83, 6.395], [8.045, 3.649, 6.091], [3.622, 9.251, 11.315], [4.302, 1.302, 13.202], [3.29, 5.213, 6.053], [8.775, 8.387, 12.646], [0.536, 2.183, 12.981], [5.048, 6.62, 9.377], [3.701, 1.585, 11.732], [5.543, 3.997, 9.207], [7.178, 10.486, 11.71], [9.34, 1.37, 14.88], [1.117, 7.121, 7.104], [8.068, 1.242, 11.206], [1.428, 1.684, 5.51], [7.371, 4.934, 5.262], [9.78, 4.975, 8.356], [1.381, 3.475, 12.398], [6.162, 5.963, 5.752], [6.855, 2.518, 6.114], [9.676, 9.382, 6.658], [8.59, 4.231, 7.531], [10.389, 1.69, 6.078], [5.792, 8.101, 9.454], [3.717, 4.89, 7.583], [0.492, 8.458, 6.412], [7.322, 8.885, 12.025], [9.123, 5.185, 9.785], [5.836, 2.425, 9.511], [8.911, 6.903, 13.462], [4.401, 9.108, 23.587], [4.205, 4.324, 18.137], [4.39, 3.594, 16.367], [2.964, 8.173, 17.66], [2.652, 2.707, 23.157], [2.652, 7.956, 23.155], [0.876, 4.498, 18.025], [7.904, 6.667, 23.524], [9.945, 3.014, 18.371], [4.401, 5.292, 22.056], [6.152, 7.956, 23.156], [6.316, 8.366, 17.871], [9.54, 5.643, 17.917], [7.734, 2.715, 19.494], [6.382, 0.419, 17.815], [0.906, 0.043, 22.056], [0.836, 8.014, 19.256], [2.658, 5.623, 17.958], [0.9, 3.858, 23.58], [6.151, 9.423, 21.767], [2.78, 1.435, 19.368], [6.113, 1.504, 19.519], [6.17, 6.874, 19.401], [7.862, 1.232, 16.254], [8.034, 4.287, 18.246], [3.022, 0.43, 17.733], [0.903, 6.668, 23.523], [4.403, 1.418, 23.529], [2.653, 4.172, 21.765], [5.143, 10.122, 14.094], [4.447, 9.427, 17.864], [9.654, 9.427, 21.763], [2.654, 1.445, 21.575], [9.655, 6.698, 21.569], [9.652, 2.705, 23.15], [0.903, 9.11, 23.581], [9.516, 1.368, 19.384], [7.899, 3.856, 23.576], [6.149, 1.444, 21.569], [7.903, 1.417, 23.52], [9.744, 6.898, 19.526], [2.702, 7.064, 19.366], [6.152, 6.695, 21.572], [8.942, 0.126, 17.738], [6.15, 2.706, 23.15], [9.651, 4.175, 21.762], [9.658, 1.447, 21.567], [0.902, 5.292, 22.055], [2.655, 6.694, 21.572], [7.902, 0.04, 22.054], [0.871, 0.684, 19.793], [4.402, 3.859, 23.583], [8.157, 8.098, 19.385], [7.901, 5.292, 22.055], [4.402, 0.041, 22.061], [0.86, 5.477, 19.926], [0.893, 4.527, 16.114], [4.499, 8.07, 19.593], [4.432, 5.578, 19.908], [4.468, 0.216, 19.897], [2.655, 9.42, 21.763], [9.653, 7.958, 23.152], [7.521, 3.078, 16.685], [4.402, 6.667, 23.527], [0.902, 1.417, 23.527], [6.15, 4.173, 21.761], [4.586, 9.464, 15.808], [7.903, 9.108, 23.58], [6.559, 0.825, 14.908], [9.21, 5.907, 12.183], [6.289, 8.713, 13.232], [7.815, 0.157, 19.969], [10.804, 5.056, 14.596], [7.59, 9.549, 18.491], [7.897, 5.531, 19.952], [1.041, 9.244, 16.869], [4.606, 2.741, 19.318], [6.184, 5.302, 18.004], [2.499, 2.253, 15.642], [2.297, 3.107, 18.413], [6.586, 5.224, 11.95], [5.846, 3.442, 14.57], [7.53, 6.414, 14.029], [10.225, 6.739, 14.374], [0.864, 9.711, 13.271], [5.546, 6.839, 15.416]]}, "run_times": ["melt and quench of 2 cells with the learned potential PET-MAD, 64 runs (158 atoms): 2,006 to 5,754 s each on 4 vCPUs (AMD EPYC, Intel Xeon).", "r²SCAN relaxation, 123 runs (158 atoms): 98 to 1,261 s each on 16 vCPUs (AMD EPYC, Intel Xeon).", "HSE06 single point, 4 runs (158 atoms): 378 to 661 s each on 16 vCPUs (AMD EPYC, Intel Xeon)."]}